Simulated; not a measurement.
{"formula": "Li2LaPaTe4", "space_group": "P2/m", "property": "relaxed structure and formation energy", "method": {"name": "r²SCAN+rVV10", "program": "dft", "known_error": "On compounds of Pa to Cm in our tests, with or without rVV10, it missed over 50 measured formation enthalpies by 0.07 to 0.08 eV per atom and 147 volumes by 2.2% on average. Its competing phases and elements may have used any of our builds. Put on one zero, their energies agreed within 0.13 meV per atom in nine of ten, but about one magnetic run in fifty ended in another state."}, "notes": ["A learned potential took the relaxation's first steps, and DFT finished it. No distortion of lower symmetry was looked for, except any that an order of spins or orbitals brings, so the crystal may be unstable against one.", "The values with spin–orbit coupling rest on a further run, with no atom moved and the spins started along c. All the others leave it out. With Pa to Cm we haven't tested the coupling's effect on the formation energy against measurement, and it can differ much between functionals and between programs.", "The hull is built from a list of measured and predicted phases of these elements, in the same method. Most of those were relaxed by a learned potential and then loosely by DFT, which in a few left the potential's cell as it was.", "In our tests the cohesive energies of Th to Cm missed by up to 1 eV per atom.", "The states at the Fermi level are averaged over about 0.1 eV.", "A label such as Li1 counts that element's sites, in the structure's order.", "The formation energy is relative to bcc Li, double hcp La, tetragonal Pa and trigonal Te.", "Our list of phases has no other structure of this formula, so none was compared.", "Few compounds of Pa have been made, so a missing competing phase is likelier than usual.", "A partly filled 5f shell has several states in r²SCAN, and a calculation can end in one that is up to 0.1 eV per atom above the lowest, with another gap and another ranking of the magnetic orders. In our tests, r²SCAN's volumes for metals with moments on uranium, plutonium or americium ran from 6% too small to 15% too large.", "Protactinium has no stable isotope, so this crystal is radioactive.", "DFT can miss strong correlation in the 5f bands of protactinium, so the real states at the Fermi level may be quite different.", "r²SCAN+rVV10 can give a metal moments that are too large, or that the real one lacks, and can choose the wrong order."], "caution": "Some of these results are doubtful; see the notes after them.", "structure": {"cell": {"a": 7.546, "b": 4.371, "c": 7.748, "beta": 109.44}, "sites": [["Li", "1a", 0, 0, 0], ["Li", "1f", 0, 0.5, 0.5], ["La", "1e", 0.5, 0.5, 0], ["Pa", "1g", 0.5, 0, 0.5], ["Te", "2m", 0.2342, 0, 0.736], ["Te", "2n", 0.236, 0.5, 0.25]], "relaxed_in": "r²SCAN+rVV10", "before_relaxation": {"source": "a calculated one from the Alexandria database", "space_group": "P2/m", "cell": {"a": 7.588, "b": 4.368, "c": 7.688, "beta": 109.39}, "sites": [["Li", "1a", 0, 0, 0], ["Li", "1f", 0, 0.5, 0.5], ["La", "1e", 0.5, 0.5, 0], ["Pa", "1g", 0.5, 0, 0.5], ["Te", "2m", 0.2334, 0, 0.7335], ["Te", "2n", 0.2364, 0.5, 0.2534]]}}, "values": {"formation_energy_eV_per_atom": -1.29, "energy_above_hull_meV_per_atom": 51, "cohesive_energy_eV_per_atom": 4.33, "band_gap_eV": 0.0, "states_at_fermi_level_per_eV_per_atom": 0.31, "unenhanced_sommerfeld_coefficient_mJ_per_K2_per_mol_of_atoms": 0.72, "density_g_per_cm3": 6.16, "volume_Å3_per_atom": 30.12, "magnetic_order": "antiferromagnetic", "kind_of_order_is_decided_in_this_method": true, "net_moment_μB_per_formula_unit": 0.0, "formation_energy_with_spin_orbit_eV_per_atom": -1.28, "band_gap_with_spin_orbit_eV": 0.0, "states_at_fermi_level_with_spin_orbit_per_eV_per_atom": 0.51, "dimensions_of_bonding": 3, "is_polar": false, "nearest_neighbours_Å": {"Li–Te": 3.02, "Pa–Te": 3.13, "La–Te": 3.2}, "neighbours": {"Li1": "6 Te (4 at 3.07 and 2 at 3.12 Å) [LiTe₆ octahedron, angles 86 to 94°]", "Li2": "6 Te (4 at 3.02 and 2 at 3.04 Å) [LiTe₆ octahedron]", "La": "6 Te (4 at 3.20 and 2 at 3.21 Å) [LaTe₆ octahedron, angles 86 to 94°]", "Pa": "6 Te (2 at 3.13 and 4 at 3.15 Å) [PaTe₆ octahedron]", "Te1": "3 Li (2 at 3.02 and 1 at 3.12 Å), 1 Pa at 3.13 Å and 2 La at 3.20 Å", "Te2": "3 Li (1 at 3.04 and 2 at 3.07 Å), 2 Pa at 3.15 Å and 1 La at 3.21 Å"}, "lowest_mixture_of_other_formulas": [{"formula": "Li2Te", "space_group": "Fm-3m", "share_of_atoms": 0.375, "formation_energy_eV_per_atom": -1.178, "structure_is_from": "the Materials Project"}, {"formula": "La2Te3", "space_group": "Pnma", "share_of_atoms": 0.312, "formation_energy_eV_per_atom": -1.885, "structure_is_by_analogy": true}, {"formula": "Pa2Te3", "space_group": "Pnma", "share_of_atoms": 0.312, "formation_energy_eV_per_atom": -0.994, "structure_is_by_analogy": true}], "energy_above_that_mixture_meV_per_atom": 51}, "notes_on_the_results": {"notes": ["Through its 6 Te, Li1 shares edges with 6 Li, 4 La and 2 Pa, and corners with 6 Pa. Through its 6 Te, Li2 shares edges with 6 Li, 2 La and 4 Pa, and corners with 6 La. Through its 6 Te, La shares edges with 6 Li, 2 La and 4 Pa, and corners with 6 Li. Through its 6 Te, Pa shares edges with 6 Li, 4 La and 2 Pa, and corners with 6 Li.", "The moments on protactinium are the spins alone, without the orbital moment, which opposes the spin and is usually as large or larger. The real moments on protactinium, and their order, may be quite different, and in many such metals they vanish.", "Spin–orbit coupling's change in the states at the Fermi level is so large that it may come from a sharp peak in the density of states, and is then unreliable."]}, "run_times": {"relaxation_and_ground_state": ["The learned potential PET-MAD, first guess at the structure, which DFT may not use (8 atoms): 15 s on 4 vCPUs (AMD EPYC).", "r²SCAN+rVV10 single point, 2 runs (8 atoms): 18 s (140 k-points, light settings) and 28 s (48 k-points, spin-polarised) on 4 vCPUs (Intel Xeon).", "r²SCAN+rVV10 single point, 13 runs (spin-polarised): from 9 s (16 atoms, 64 k-points, light settings) to 37 s (8 atoms, 384 k-points) on 16 vCPUs, summing to 4.9 min.", "r²SCAN+rVV10 relaxation (8 atoms, 168 k-points, spin-polarised, 6 steps): 16 s on 16 vCPUs (AMD EPYC).", "r²SCAN+rVV10 single point with band energies (16 atoms, 210 k-points, bands at 153 k-points, spin-polarised): 37 s on 16 vCPUs (AMD EPYC).", "r²SCAN+rVV10 single point with density of states (16 atoms, 40 k-points, 320-point k-mesh for the density of states, spin-polarised): 16 s on 16 vCPUs (AMD EPYC).", "r²SCAN+rVV10+SOC single point with density of states (16 atoms, 40 k-points, 320-point k-mesh for the density of states): 58 s on 16 vCPUs (AMD EPYC).", "Together these used 1.9 vCPU-hours."]}}